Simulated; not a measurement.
{"formula": "Mg3PoSe2", "space_group": "Cc", "property": "Bader charges", "method": {"name": "r²SCAN+rVV10, with Bader's analysis of the density", "program": "our DFT code", "known_error": "In our tests on over 100 crystals, our DFT code's and VASP's mean charges of an element differed by 0.01 e in the median, and by about 0.3 e at most, in perchlorates, where our DFT code's match a calculation with all the electrons."}, "notes": ["A Bader charge is not an oxidation state: in a salt it's usually smaller, and in an alloy it also counts how the atoms share the space.", "Our own script averages the atoms' charges, and gives any maximum of the density on a bond between two like atoms of a non-metal or metalloid to those atoms.", "The values leave out spin–orbit coupling.", "The remaining notes are on the crystal's structure and ground state.", "Nearly all the compounds of Po from which the hull is built are copies of like elements' compounds, so a missing competing phase is likelier than usual.", "Without spin–orbit coupling, the gap in r²SCAN+rVV10 of a compound of Pb, Bi or Po can be far wider than the real one, as it is in PbTe and Bi₂Te₃.", "With spin–orbit coupling a gap in r²SCAN+rVV10 is usually too narrow, so it needn't be nearer the real one than the gap without."], "structure": {"cell": {"a": 7.533, "b": 13.07, "c": 7.509, "beta": 109.2}, "sites": [["Mg", "4a", 0, 0.0818, 0], ["Mg", "4a", 0.036, 0.2356, 0.5025], ["Mg", "4a", 0.0423, 0.4011, 0.0284], ["Po", "4a", 0.3996, 0.0862, 0.131], ["Se", "4a", 0.3993, 0.2561, 0.6368], ["Se", "4a", 0.4018, 0.4175, 0.1357]], "relaxed_in": "r²SCAN+rVV10", "starting_structure": "a guess, made by putting other elements into another crystal's structure, with its cell estimated from like compounds, by learned potentials and a fit to DFT's volumes"}, "values": {"mean_charges_e": {"Mg": 1.63, "Po": -1.55, "Se": -1.67}, "mean_basin_volumes_Å3": {"Mg": 7.3, "Po": 59.0, "Se": 46.9}}, "ground_state": {"method": "r²SCAN+rVV10", "program": "our DFT code", "energy_above_hull_meV_per_atom": 36, "magnetic_order": "none"}, "run_times": {"this_property": ["Our DFT code, r²SCAN+rVV10 single point with Bader charges (12 atoms, 5×5×5 k-mesh): 38 s on 16 vCPUs (Intel Xeon)."]}}